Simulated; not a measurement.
{"formula": "Zr2FeRu", "space_group": "P4/mmm", "property": "magnetic moments under pressure", "method": {"name": "r²SCAN, from cells of slightly less and more volume with the shape and atoms relaxed, at 0 K", "program": "dft", "known_error": "In our tests of r²SCAN on three strongly magnetic metals, the net moment's fall with pressure was within 12% of the measured one in two of them, but three times too small in YFe₂, and in 29 crystals whose d ln m/d ln V was 1 or more, another meta-GGA found no magnetic order in half, and typically differed by a factor of two in the rest."}, "notes": ["The remaining notes are on the crystal's structure and ground state.", "r²SCAN puts the magnetic metals Cr, Fe and Co too low in energy beside many of their compounds, so one that has been made can seem unstable, most of all where that element is among its competing phases.", "r²SCAN can give a metal moments that are too large, or that the real one lacks, and can choose the wrong order."], "values": {"log_moment_slope_with_log_volume": 2.85, "hydrostatic_bulk_modulus_GPa": 162}, "structure": {"cell": {"a": 3.233, "c": 6.415}, "sites": [["Zr", "2g", 0, 0, 0.2443], ["Fe", "1c", 0.5, 0.5, 0], ["Ru", "1d", 0.5, 0.5, 0.5]], "relaxed_in": "r²SCAN", "starting_structure": "a calculated one from the Alexandria database"}, "ground_state": {"method": "r²SCAN", "program": "dft", "energy_above_hull_meV_per_atom": 60, "magnetic_order": "antiferromagnetic"}, "notes_on_the_results": {"notes": ["With 2% less and more volume (steps of 0.02 in ln V), and the shape and atoms relaxed, in the same magnetic order, the pressure changes by +3.38 and −3.09 GPa, which is a bulk modulus of 162 GPa. Each 1% of volume changes a by 0.33% and c by 0.34%.", "The integral of the spin density's size, which is 0.59 μB per atom, changes by −5.53% when squeezed and by +5.89% when stretched, so d ln m/d ln V is 2.85."]}, "run_times": {"this_property": ["r²SCAN relaxation in a fixed cell, 5 runs (8 atoms, 676 k-points, spin-polarised): from 12 s (2 steps) to 30 s (3 steps) on 16 vCPUs, summing to 1.8 min."]}}